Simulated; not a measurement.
{"formula": "C13H15N3O3", "space_group": "Cc", "property": "electric field gradients and quadrupole couplings", "method": {"name": "r²SCAN+rVV10", "program": "dft", "known_error": "In our tests on 74 crystals, 83 quadrupole couplings of various elements lay typically 10% from the measured ones, and within 25% four times in five, though small ones can be far off."}, "notes": ["The gradients are for atoms at rest. Vzz is the tensor's principal value of largest size. A coupling is the size of eQVzz/h, for the isotope's tabulated quadrupole moment Q (Stone, IAEA, INDC(NDS)-0833, 2021). A site's number counts its element's sites in the structure's order.", "Our tests had no ²H, and no ¹⁴N in a molecule. Where water or a CH₃, NH₃ or NH₄ group turns, a measured coupling is an average, and can be far smaller.", "The remaining notes are on the crystal's structure and ground state.", "In a crystal of molecules, the gap in r²SCAN+rVV10 was typically 35 to 45% narrower than by G₀W₀ in our tests."], "caution": "Some of these results are doubtful; see the notes after them.", "structure": {"cell": {"a": 9.013, "b": 10.643, "c": 12.456, "beta": 102.98}, "sites": [["C", "4a", 0, 0.0097, 0], ["C", "4a", 0.0263, 0.3385, 0.4325], ["C", "4a", 0.0391, 0.3426, 0.3154], ["C", "4a", 0.1332, 0.032, 0.4601], ["C", "4a", 0.1368, 0.3761, 0.6147], ["C", "4a", 0.1467, 0.0164, 0.3514], ["C", "4a", 0.2507, 0.0927, 0.5349], ["C", "4a", 0.2738, 0.0605, 0.3182], ["C", "4a", 0.2732, 0.2756, 0.1145], ["C", "4a", 0.3767, 0.1384, 0.5023], ["C", "4a", 0.39, 0.1231, 0.393], ["C", "4a", 0.4013, 0.218, 0.0746], ["C", "4a", 0.401, 0.2137, 0.9632], ["H", "4a", 0.0076, 0.3329, 0.7826], ["H", "4a", 0.0487, 0.4394, 0.2887], ["H", "4a", 0.0588, 0.0322, 0.7926], ["H", "4a", 0.1421, 0.293, 0.3072], ["H", "4a", 0.1878, 0.2041, 0.1197], ["H", "4a", 0.2179, 0.3479, 0.0573], ["H", "4a", 0.238, 0.1073, 0.6184], ["H", "4a", 0.256, 0.4218, 0.7703], ["H", "4a", 0.2834, 0.0471, 0.2339], ["H", "4a", 0.3137, 0.3161, 0.1962], ["H", "4a", 0.2921, 0.4319, 0.4615], ["H", "4a", 0.3053, 0.2501, 0.9027], ["H", "4a", 0.3501, 0.4482, 0.6631], ["H", "4a", 0.4647, 0.1891, 0.5594], ["H", "4a", 0.4412, 0.2019, 0.7615], ["O", "4a", 0.0029, 0.0152, 0.0993], ["O", "4a", 0.0144, 0.3309, 0.865], ["O", "4a", 0.3771, 0.4608, 0.4237], ["N", "4a", 0.0179, 0.3283, 0.6504], ["N", "4a", 0.1441, 0.3838, 0.5079], ["N", "4a", 0.2581, 0.4159, 0.6899]], "relaxed_in": "r²SCAN+rVV10", "starting_structure": "a measured one from the Crystallography Open Database"}, "values": {"sites": {"C1": {"Vzz_1e21_V_per_m2": 3.64, "asymmetry": 0.89}, "C2": {"Vzz_1e21_V_per_m2": 3.97, "asymmetry": 0.52}, "C3": {"Vzz_1e21_V_per_m2": 0.8, "asymmetry": 0.38}, "C4": {"Vzz_1e21_V_per_m2": 1.44, "asymmetry": 0.95}, "C5": {"Vzz_1e21_V_per_m2": 2.44, "asymmetry": 0.05}, "C6": {"Vzz_1e21_V_per_m2": 3.45, "asymmetry": 0.05}, "C7": {"Vzz_1e21_V_per_m2": 3.33, "asymmetry": 0.12}, "C8": {"Vzz_1e21_V_per_m2": 1.9, "asymmetry": 0.31}, "C9": {"Vzz_1e21_V_per_m2": 0.81, "asymmetry": 0.49}, "C10": {"Vzz_1e21_V_per_m2": 2.08, "asymmetry": 0.34}, "C11": {"Vzz_1e21_V_per_m2": -3.65, "asymmetry": 0.34}, "C12": {"Vzz_1e21_V_per_m2": 4.04, "asymmetry": 0.53}, "C13": {"Vzz_1e21_V_per_m2": 1.37, "asymmetry": 0.21}, "H1": {"Vzz_1e21_V_per_m2": 2.17, "asymmetry": 0.17, "isotope": "2H", "quadrupole_coupling_size_MHz": 0.15, "highest_NQR_line_MHz": 0.119}, "H2": {"Vzz_1e21_V_per_m2": 2.81, "asymmetry": 0.02, "isotope": "2H", "quadrupole_coupling_size_MHz": 0.194, "highest_NQR_line_MHz": 0.147}, "H3": {"Vzz_1e21_V_per_m2": 2.89, "asymmetry": 0.03, "isotope": "2H", "quadrupole_coupling_size_MHz": 0.2, "highest_NQR_line_MHz": 0.151}, "H4": {"Vzz_1e21_V_per_m2": 2.78, "asymmetry": 0.04, "isotope": "2H", "quadrupole_coupling_size_MHz": 0.192, "highest_NQR_line_MHz": 0.146}, "H5": {"Vzz_1e21_V_per_m2": 2.71, "asymmetry": 0.03, "isotope": "2H", "quadrupole_coupling_size_MHz": 0.187, "highest_NQR_line_MHz": 0.142}, "H6": {"Vzz_1e21_V_per_m2": 2.78, "asymmetry": 0.04, "isotope": "2H", "quadrupole_coupling_size_MHz": 0.192, "highest_NQR_line_MHz": 0.146}, "H7": {"Vzz_1e21_V_per_m2": 2.87, "asymmetry": 0.03, "isotope": "2H", "quadrupole_coupling_size_MHz": 0.198, "highest_NQR_line_MHz": 0.15}, "H8": {"Vzz_1e21_V_per_m2": 3.73, "asymmetry": 0.15, "isotope": "2H", "quadrupole_coupling_size_MHz": 0.258, "highest_NQR_line_MHz": 0.203}, "H9": {"Vzz_1e21_V_per_m2": 2.91, "asymmetry": 0.07, "isotope": "2H", "quadrupole_coupling_size_MHz": 0.201, "highest_NQR_line_MHz": 0.154}, "H10": {"Vzz_1e21_V_per_m2": 2.79, "asymmetry": 0.03, "isotope": "2H", "quadrupole_coupling_size_MHz": 0.193, "highest_NQR_line_MHz": 0.146}, "H11": {"Vzz_1e21_V_per_m2": 1.77, "asymmetry": 0.23, "isotope": "2H", "quadrupole_coupling_size_MHz": 0.122, "highest_NQR_line_MHz": 0.099}, "H12": {"Vzz_1e21_V_per_m2": 2.93, "asymmetry": 0.09, "isotope": "2H", "quadrupole_coupling_size_MHz": 0.203, "highest_NQR_line_MHz": 0.156}, "H13": {"Vzz_1e21_V_per_m2": 2.97, "asymmetry": 0.21, "isotope": "2H", "quadrupole_coupling_size_MHz": 0.205, "highest_NQR_line_MHz": 0.165}, "H14": {"Vzz_1e21_V_per_m2": 2.93, "asymmetry": 0.07, "isotope": "2H", "quadrupole_coupling_size_MHz": 0.202, "highest_NQR_line_MHz": 0.155}, "H15": {"Vzz_1e21_V_per_m2": 2.8, "asymmetry": 0.05, "isotope": "2H", "quadrupole_coupling_size_MHz": 0.194, "highest_NQR_line_MHz": 0.147}, "O1": {"Vzz_1e21_V_per_m2": -13.9, "asymmetry": 0.28, "isotope": "17O", "quadrupole_coupling_size_MHz": 8.61, "highest_NQR_line_MHz": 2.54}, "O2": {"Vzz_1e21_V_per_m2": 14.2, "asymmetry": 0.43, "isotope": "17O", "quadrupole_coupling_size_MHz": 8.78, "highest_NQR_line_MHz": 2.55}, "O3": {"Vzz_1e21_V_per_m2": 12.3, "asymmetry": 0.2, "isotope": "17O", "quadrupole_coupling_size_MHz": 7.6, "highest_NQR_line_MHz": 2.26}, "N1": {"Vzz_1e21_V_per_m2": -6.08, "asymmetry": 0.51, "Vzz_axis": "at 56° to its shortest bond (to C)", "isotope": "14N", "quadrupole_coupling_size_MHz": 3.0, "highest_NQR_line_MHz": 2.63}, "N2": {"Vzz_1e21_V_per_m2": -5.9, "asymmetry": 0.6, "Vzz_axis": "at 56° to its shortest bond (to C)", "isotope": "14N", "quadrupole_coupling_size_MHz": 2.91, "highest_NQR_line_MHz": 2.62}, "N3": {"Vzz_1e21_V_per_m2": -7.68, "asymmetry": 0.38, "Vzz_axis": "at 88° to the line to its nearest atom, an H", "isotope": "14N", "quadrupole_coupling_size_MHz": 3.8, "highest_NQR_line_MHz": 3.21}}}, "ground_state": {"method": "r²SCAN+rVV10", "program": "dft", "energy_above_hull_meV_per_atom": 141, "magnetic_order": "none"}, "notes_on_the_results": {"notes": ["By Löwdin's projections, N1's p orbital along the axis of Vzz holds 1.53 electrons, and the two across it 1.23 each on average; N2's p orbital along the axis of Vzz holds 1.52 electrons, and the two across it 1.23 each on average; N3's p orbital along the axis of Vzz holds 1.67 electrons, and the two across it 1.29 each on average. These counts move charge from anions to cations, so they compare only between sites with like neighbours, and to about 0.03 electron. In our tests such counts followed large changes of a gradient, but not always those of about 10%.", "Where the asymmetry is near 1, Vzz's sign and axis say little.", "The remaining notes are on the crystal's structure and ground state.", "Its volume ends 6% smaller than in the measured structure from which it began. The calculation leaves out thermal and zero-point expansion."]}, "run_times": {"this_property": ["r²SCAN+rVV10 single point with electric field gradients (68 atoms, 72 k-points): 34 s on 16 vCPUs (AMD EPYC).", "r²SCAN+rVV10 single point (68 atoms, 72 k-points): 38 s on 16 vCPUs (AMD EPYC).", "Together these used 19 vCPU-minutes."]}}